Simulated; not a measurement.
{"formula": "FeCo2B", "space_group": "Pnma", "property": "Raman spectrum", "method": {"name": "harmonic modes at Γ, from force constants by displacements in r²SCAN", "program": "The DFT code, with our own scripts for the modes and their symmetries", "known_error": "In our tests on 8 metals, half of 23 measured Raman lines were met within 2.1%, but three were 13 to 15% off."}, "notes": ["Only a few kinds of bond are examined in naming a mode's motion, so it may also stretch others.", "The lines' areas aren't calculated.", "Scattering by magnons is left out.", "The k-points can move a metal's low modes far: in our tests a denser mesh raised one by half in one metal, and made a large imaginary one real in another.", "The remaining notes are on the crystal's structure and ground state.", "r²SCAN puts the magnetic metals Cr, Fe and Co too low in energy beside many of their compounds, so one that has been made can seem unstable, most of all where that element is among its competing phases.", "r²SCAN can give a metal moments that are too large, or that the real one lacks, and can choose the wrong order."], "caution": "Some of these results are doubtful; see the notes after them.", "values": {"lines_allowed_by_symmetry": 24, "strongest_line_cm-1": null, "strongest_line_percent_of_area": null, "strongest_line_efficiency_1e-9_per_cm_per_sr": null, "total_efficiency_1e-9_per_cm_per_sr": null, "lines": [{"frequency_cm-1": 139, "symmetry": "B1g", "kinetic_energy_and_motion": "Co 93%"}, {"frequency_cm-1": 144, "symmetry": "B3g", "kinetic_energy_and_motion": "Fe 59%, Co 40%"}, {"frequency_cm-1": 156, "symmetry": "Ag", "kinetic_energy_and_motion": "Co 53%, Fe 46%"}, {"frequency_cm-1": 159, "symmetry": "B2g", "kinetic_energy_and_motion": "Fe 91%"}, {"frequency_cm-1": 174, "symmetry": "Ag", "kinetic_energy_and_motion": "Fe 50%, Co 50%"}, {"frequency_cm-1": 177, "symmetry": "B1g", "kinetic_energy_and_motion": "Co 58%, Fe 38%"}, {"frequency_cm-1": 190, "symmetry": "B2g", "kinetic_energy_and_motion": "Fe 56%, Co 37%"}, {"frequency_cm-1": 202, "symmetry": "B3g", "kinetic_energy_and_motion": "Co 97%"}, {"frequency_cm-1": 214, "symmetry": "Ag", "kinetic_energy_and_motion": "Fe 62%, Co 31%"}, {"frequency_cm-1": 231, "symmetry": "B2g", "kinetic_energy_and_motion": "Co 95%"}, {"frequency_cm-1": 245, "symmetry": "B3g", "kinetic_energy_and_motion": "Co 60%, Fe 36%"}, {"frequency_cm-1": 248, "symmetry": "Ag", "kinetic_energy_and_motion": "Co 77%, Fe 22%"}, {"frequency_cm-1": 248, "symmetry": "B1g", "kinetic_energy_and_motion": "Fe 51%, Co 49%"}, {"frequency_cm-1": 271, "symmetry": "B1g", "kinetic_energy_and_motion": "Co 97%"}, {"frequency_cm-1": 272, "symmetry": "Ag", "kinetic_energy_and_motion": "Co 79%"}, {"frequency_cm-1": 278, "symmetry": "B2g", "kinetic_energy_and_motion": "Co 65%, Fe 31%"}, {"frequency_cm-1": 295, "symmetry": "B3g", "kinetic_energy_and_motion": "Co 88%"}, {"frequency_cm-1": 337, "symmetry": "B2g", "kinetic_energy_and_motion": "Co 94%"}, {"frequency_cm-1": 475, "symmetry": "B2g", "kinetic_energy_and_motion": "B 84%; stretches Fe–B"}, {"frequency_cm-1": 486, "symmetry": "Ag", "kinetic_energy_and_motion": "B 91%; stretches Fe–B and Co–B"}, {"frequency_cm-1": 504, "symmetry": "B1g", "kinetic_energy_and_motion": "B 96%; stretches Co–B"}, {"frequency_cm-1": 514, "symmetry": "B3g", "kinetic_energy_and_motion": "B 86%; stretches Co–B"}, {"frequency_cm-1": 626, "symmetry": "Ag", "kinetic_energy_and_motion": "B 92%; stretches Co–B"}, {"frequency_cm-1": 630, "symmetry": "B2g", "kinetic_energy_and_motion": "B 95%; stretches Co–B"}], "optical_modes_by_where_symmetry_allows_them": {"Raman": "7Ag + 5B1g + 7B2g + 5B3g", "infrared": "6B1u + 4B2u + 6B3u", "neither Raman nor infrared": "5Au"}}, "structure": {"cell": {"a": 5.256, "b": 6.523, "c": 4.44}, "sites": [["Fe", "4c", 0.0196, 0.25, 0.1226], ["Co", "8d", 0.1785, 0.0523, 0.656], ["B", "4c", 0.3886, 0.25, 0.9203]], "relaxed_in": "r²SCAN", "starting_structure": "a calculated one from the Materials Project"}, "ground_state": {"method": "r²SCAN", "program": "dft", "energy_above_hull_meV_per_atom": 74, "magnetic_order": "ferromagnetic"}, "notes_on_the_results": {"notes": ["In r²SCAN the crystal has no gap, so any laser would be in resonance.", "A separate calculation of its harmonic spectrum, by frozen waves, found no imaginary mode at its own wavevectors."]}, "run_times": {"this_property": ["r²SCAN finite-difference Γ-point phonons with their ground state (16 atoms, 560 k-points, spin-polarised): 20 min on 16 vCPUs (AMD EPYC)."]}}